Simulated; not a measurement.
{"material": "MoAl₅ on AlGaAs₂(110)", "family": "metallic compounds on III–V and II–VI semiconductors", "design": {"semiconductor": "AlGaAs2", "face": "(110)", "contact": "MoAl5"}, "name": "MoAl₅ on AlGaAs₂(110)", "semiconductor": "AlGaAs2", "semiconductor_face": "(110)", "contact": "MoAl5", "contact_structure": "relaxed from COD 1522874", "contact_space_group": "P6_322", "spin": "none, so any magnetic order is left out", "terminating_element": null, "segregated_element": null, "method": "Periodic cells of alternating semiconductor and contact, each with two interfaces and its own orientation of the contact, which takes the strain. The learned potential PET-MAD chose each cell's endings and arrangement. Our DFT code then relaxed all but the semiconductor's middle in r²SCAN (PAW, 480 eV). A barrier joins r²SCAN's Fermi level to the bulk's HSE06 band edges through the electrostatic potential in that middle, with spin–orbit coupling in the valence edge. It and the interface energy are means of the cell's two interfaces. The interface energy is against the bulk semiconductor and the strained contact, whose strain energy is the learned potential's, at the chemical potentials given, which are in the middle of any range that is left free, and against the pure element for any added atoms. That with no reservoir has each cell at the potentials that favour it least, of those that the two crystals allow with the difference between the two mixed elements held as given. A relaxation has settled once its forces are under 0.12 eV/Å and the next step promises under 0.03 eV, or once they are under 0.35 eV/Å and two steps have gained under 0.03 eV.", "check_against_measurements": {"summary": "This method failed its comparison with measurements on such contacts. Against 47 published barriers of cleanly laid contacts on III–V crystals, nearly all pure metals and two on an antimony-covered face, it was 0.30 eV off (root mean square), and 0.19 eV too low on average. The difference between two contacts on one crystal was 0.22 eV off, which is worse than the 0.17 eV of predicting none, though the difference between two semiconductors under one metal did beat that. These compounds, the ordered alloys and interface energies are unchecked. So these values are this method's, and aren't known to be a real contact's.", "properties": {}}, "notes": ["with one cell, the barrier is that of the arrangement found, and another search could give a different one", "arsenic's chemical potential is against its layers as r²SCAN relaxed them, which lie much further apart than in grey arsenic", "every interface is clean and at 0 K; the search lets the outer 3 to 4 Å of each crystal mix, which for a reactive metal can take up most or all of the contact, as that may be only 11 Å thick", "the search is short and can miss the lowest arrangement, and the barriers have no image lowering or band bending", "the k-mesh is shifted to leave out the zone's centre, so states at a band's very edge aren't sampled; a negative barrier means that the Fermi level lies in the band, and its size is rough", "VASP supplied the band edges' small steps from the k-mesh to the true extrema, and the spin–orbit shift", "the two mixed elements' chemical potentials differ as the energies of formation of AlAs and GaAs do, or as nearly as the contact allows", "AlGaAs₂ is an ordered crystal, which stands for the alloy with equal parts", "a parent compound's calculated gap is 0.2 to 0.4 eV too narrow, so this crystal's is probably narrower than the real alloy's"], "electron_barrier_eV": 0.78, "hole_barrier_eV": 0.96, "hse06_band_gap_eV": 1.74, "interface_energy_J_per_m2": 1.07, "interface_energy_with_no_reservoir_J_per_m2": 1.07, "values_are": "means over the cells", "cells_without_a_result": 0, "barrier_standard_error_eV": 0.14, "barrier_standard_error_is": "from the 0.14 eV by which such a contact's cells usually scatter", "chemical_potentials_against_the_elements_eV": {"Al": -0.32, "Ga": 0.0, "As": -0.91, "Mo": 0.0}, "cells": [{"contact_face": "(0001)", "contact_strains_percent": [-4.9, -7.0], "area_angstrom2": 91.0, "formula": "Al138As55Ga30Mo25", "electron_barrier_eV": 0.78, "hole_barrier_eV": 0.96, "interface_energy_J_per_m2": 1.07, "rough_electron_barriers_at_the_semiconductors_upper_and_lower_faces_from_the_field_in_its_middle_eV": [0.7, 0.85], "k_mesh": [4, 2, 1], "largest_force_eV_per_angstrom": 0.103, "relaxation_settled": true, "thickest_mixed_layer_angstrom": 0.0, "contact_atoms": 135, "contact_atoms_over_3.6_angstrom_from_the_semiconductors": 105, "structure_from_the_learned_potential": {"lattice_angstrom": [[-8.029, 0.0, 0.0], [-4.015, -11.333, 0.0], [-2.004, -3.994, 49.082]], "species": ["Al", "Al", "Al", "Al", "Al", "Al", "Al", "Al", "Al", "Al", "Al", "Al", "Al", "Al", "Al", "Mo", "Mo", "Mo", "Al", "Mo", "Al", "Mo", "Al", "Al", "Al", "Al", "Al", "Al", "Al", "Al", "As", "Ga", "As", "Ga", "As", "Ga", "Ga", "Ga", "As", "Al", "As", "Al", "As", "Al", "As", "As", "Al", "As", "As", "As", "Ga", "As", "Ga", "Ga", "Ga", "Al", "Al", "Al", "Al", "As", "As", "As", "As", "Ga", "As", "Ga", "As", "Ga", "As", "Ga", "As", "Al", "Al", "Al", "Al", "As", "As", "As", "As", "Ga", "As", "Ga", "As", "Ga", "As", "Ga", "As", "Al", "Al", "Al", "Al", "As", "As", "As", "As", "Ga", "As", "Ga", "As", "Ga", "As", "Ga", "As", "Al", "Al", "Al", "Al", "As", "As", "As", "As", "Ga", "As", "Ga", "As", "Ga", "As", "Ga", "As", "As", "As", "As", "As", "Al", "Al", "Al", "Al", "Ga", "Ga", "As", "Ga", "Ga", "As", "As", "As", "As", "As", "Al", "Al", "As", "Al", "Ga", "Al", "Al", "Al", "Al", "Al", "Al", "Al", "Al", "Al", "Al", "Mo", "Mo", "Al", "Mo", "Mo", "Mo", "Al", "Al", "Al", "Al", "Al", "Al", "Al", "Al", "Al", "Al", "Al", "Al", "Al", "Al", "Al", "Al", "Al", "Al", "Al", "Al", "Al", "Al", "Al", "Al", "Al", "Mo", "Mo", "Mo", "Mo", "Mo", "Al", "Al", "Al", "Al", "Al", "Al", "Al", "Al", "Al", "Al", "Al", "Al", "Al", "Al", "Al", "Al", "Al", "Al", "Al", "Al", "Al", "Al", "Al", "Al", "Al", "Mo", "Mo", "Mo", "Mo", "Mo", "Al", "Al", "Al", "Al", "Al", "Al", "Al", "Al", "Al", "Al", "Al", "Al", "Al", "Al", "Al", "Al", "Al", "Al", "Al", "Al", "Al", "Al", "Al", "Al", "Al", "Mo", "Mo", "Mo", "Mo", "Mo"], "cartesian_positions_angstrom": [[-3.704, -3.074, -18.861], [-5.064, -5.356, -18.832], [-2.389, -5.347, -18.822], [-6.447, -3.046, -18.79], [-7.705, -5.328, -18.79], [-7.714, -9.883, -18.756], [-7.718, -0.782, -18.767], [-10.418, -9.866, -18.744], [-9.082, -3.088, -18.764], [-9.072, -7.672, -18.734], [-5.054, -0.872, -18.717], [-2.41, -0.794, -18.703], [-5.069, -9.886, -18.696], [-3.691, -7.622, -18.708], [-6.427, -7.59, -18.697], [-5.1, -3.771, -16.744], [-9.059, -6.095, -16.676], [-9.049, -10.616, -16.606], [-2.444, -3.799, -16.57], [-0.987, -1.526, -16.55], [-3.721, -6.051, -16.522], [-5.096, -8.304, -16.428], [-6.408, -6.057, -16.434], [-11.715, -10.558, -16.418], [-6.397, -10.627, -16.338], [-6.39, -1.525, -16.34], [-7.752, -8.335, -16.281], [-7.735, -3.795, -16.267], [-3.721, -1.564, -16.241], [-10.426, -8.317, -16.062], [-2.353, -5.235, -14.449], [-1.668, -2.709, -14.373], [-5.98, -4.314, -14.21], [-8.021, -5.965, -14.203], [-10.236, -10.029, -14.119], [-4.657, -6.572, -14.17], [-7.981, -11.022, -14.116], [-0.336, -0.285, -14.088], [-5.838, -9.601, -14.013], [-5.949, -2.843, -12.174], [-3.994, -1.31, -12.175], [-10.056, -8.553, -12.101], [-8.037, -7.157, -12.055], [-1.959, -2.66, -11.924], [-7.929, -1.39, -11.933], [-4.055, -7.214, -11.9], [-6.044, -8.547, -11.838], [-6.017, -4.224, -10.117], [-2.024, -4.244, -10.075], [-10.003, -9.882, -10.033], [-8.036, -5.651, -10.088], [-6.04, -10.017, -9.944], [-4.054, -0.043, -10.034], [-4.031, -5.646, -10.023], [-7.962, 0.031, -9.958], [-6.03, -2.864, -8.042], [-2.008, -2.844, -8.035], [-6.027, -8.498, -8.015], [-10.02, -8.476, -8.018], [-8.018, -7.061, -8.059], [-4.031, -1.457, -8.036], [-4.015, -7.086, -8.034], [-8.021, -1.445, -8.012], [-8.029, -5.667, -6.022], [-10.037, -9.911, -6.022], [-4.015, -5.667, -6.022], [-6.022, -9.911, -6.022], [-4.015, 0.0, -6.022], [-6.022, -4.245, -6.022], [0.0, 0.0, -6.022], [-2.007, -4.245, -6.022], [-10.037, -8.5, -4.015], [-6.022, -8.5, -4.015], [-6.022, -2.833, -4.015], [-2.007, -2.833, -4.015], [-8.029, -7.089, -4.015], [-4.015, -7.089, -4.015], [-4.015, -1.422, -4.015], [-8.029, -1.422, -4.015], [-8.029, -5.667, -2.007], [-10.037, -9.911, -2.007], [-4.015, -5.667, -2.007], [-6.022, -9.911, -2.007], [-4.015, 0.0, -2.007], [-6.022, -4.245, -2.007], [0.0, 0.0, -2.007], [-2.007, -4.245, -2.007], [-10.037, -8.5, 0.0], [-6.022, -8.5, 0.0], [-6.022, -2.833, 0.0], [-2.007, -2.833, 0.0], [-8.029, -7.089, 0.0], [-4.015, -7.089, 0.0], [-4.015, -1.422, 0.0], [-8.029, -1.422, 0.0], [-8.029, -5.667, 2.007], [-10.037, -9.911, 2.007], [-4.015, -5.667, 2.007], [-6.022, -9.911, 2.007], [-4.015, 0.0, 2.007], [-6.022, -4.245, 2.007], [0.0, 0.0, 2.007], [-2.007, -4.245, 2.007], [-10.037, -8.5, 4.015], [-6.022, -8.5, 4.015], [-6.022, -2.833, 4.015], [-2.007, -2.833, 4.015], [-8.029, -7.089, 4.015], [-4.015, -7.089, 4.015], [-4.015, -1.422, 4.015], [-8.029, -1.422, 4.015], [-8.029, -5.667, 6.022], [-10.037, -9.911, 6.022], [-4.015, -5.667, 6.022], [-6.022, -9.911, 6.022], [-4.015, 0.0, 6.022], [-6.022, -4.245, 6.022], [0.0, 0.0, 6.022], [-2.007, -4.245, 6.022], [-4.04, -7.14, 7.984], [-8.051, -1.454, 8.01], [-8.011, -7.082, 8.041], [-4.024, -1.422, 8.065], [-10.004, -8.473, 7.988], [-2.039, -2.824, 8.022], [-6.039, -2.841, 8.047], [-6.048, -8.552, 8.067], [-4.023, -5.585, 9.828], [-7.97, -0.004, 9.928], [-9.952, -9.954, 9.918], [-8.06, -5.7, 10.076], [-3.924, -0.058, 10.128], [-1.982, -4.205, 10.05], [-6.091, -4.217, 10.105], [-5.947, -9.9, 10.159], [-3.815, -6.821, 11.94], [-8.218, -7.314, 12.01], [-10.364, -8.833, 12.048], [-5.942, -8.241, 12.071], [-4.013, -1.552, 12.173], [-3.118, -3.992, 12.198], [-7.33, -0.134, 12.269], [-6.249, -2.972, 12.27], [-8.431, -5.52, 13.86], [-5.71, -10.143, 14.139], [-5.738, -5.56, 14.141], [-5.72, -1.063, 14.251], [-8.367, -10.097, 14.235], [-4.383, -7.867, 14.294], [-1.659, -3.29, 14.377], [-8.435, -1.083, 14.424], [-9.708, -7.776, 14.378], [-3.09, -5.522, 14.386], [-11.008, -10.098, 14.436], [-4.44, -3.305, 14.478], [-7.038, -7.831, 14.526], [-3.06, -1.036, 14.626], [-7.054, -3.364, 14.679], [-7.083, -6.125, 16.506], [-4.418, -6.269, 16.608], [-4.408, -10.796, 16.635], [-9.721, -6.256, 16.622], [-7.055, -10.731, 16.658], [-9.692, -10.798, 16.651], [-3.06, -3.971, 16.695], [-11.073, -8.506, 16.668], [-8.411, -8.507, 16.69], [-7.064, -1.697, 16.725], [-5.705, -8.507, 16.694], [-4.418, -1.742, 16.742], [-1.699, -1.728, 16.772], [-8.456, -3.994, 16.758], [-5.714, -3.994, 16.813], [-8.39, -5.549, 18.885], [-4.372, -3.263, 18.996], [-8.392, -0.986, 18.962], [-8.395, -10.06, 18.919], [-4.378, -7.791, 18.92], [-7.069, -3.264, 19.019], [-3.053, -0.984, 19.004], [-11.075, -10.064, 18.952], [-7.064, -7.784, 18.956], [-3.043, -5.539, 18.953], [-1.712, -3.264, 19.034], [-5.723, -0.997, 19.014], [-5.721, -10.061, 18.979], [-9.739, -7.801, 19.002], [-5.717, -5.541, 18.991], [-9.729, -4.816, 21.227], [-5.716, -2.537, 21.258], [-1.7, -0.271, 21.241], [-9.732, -9.345, 21.22], [-5.718, -7.076, 21.221], [-8.395, -2.519, 21.264], [-4.379, -0.251, 21.247], [-4.377, -9.316, 21.222], [-8.391, -7.053, 21.226], [-4.378, -4.786, 21.248], [-7.073, -4.802, 21.237], [-3.052, -2.531, 21.273], [-7.071, -0.264, 21.25], [-7.072, -9.33, 21.226], [-3.056, -7.065, 21.231], [-8.401, -5.534, 23.494], [-4.386, -3.268, 23.524], [-8.4, -1.0, 23.519], [-8.399, -10.066, 23.494], [-4.385, -7.8, 23.486], [-1.702, -3.27, 23.517], [-5.718, -1.001, 23.515], [-5.718, -10.068, 23.496], [-9.731, -7.8, 23.494], [-5.718, -5.535, 23.501], [-7.058, -3.269, 23.518], [-3.045, -1.002, 23.52], [-11.074, -10.068, 23.502], [-7.058, -7.803, 23.5], [-3.044, -5.536, 23.508], [-3.057, -4.0, 25.778], [-7.074, -1.733, 25.788], [-7.072, -10.8, 25.766], [-11.082, -8.533, 25.749], [-7.071, -6.261, 25.757], [-8.398, -4.014, 25.776], [-4.379, -1.751, 25.793], [-4.382, -10.815, 25.771], [-8.399, -8.549, 25.758], [-4.382, -6.28, 25.761], [-5.716, -3.992, 25.788], [-1.702, -1.723, 25.798], [-9.73, -10.799, 25.773], [-5.715, -8.53, 25.756], [-9.728, -6.261, 25.775], [-8.396, -5.526, 28.071], [-4.377, -3.27, 28.094], [-8.4, -0.999, 28.1], [-8.401, -10.079, 28.053], [-4.374, -7.801, 28.024], [-7.067, -3.268, 28.048], [-3.049, -0.997, 28.07], [-11.076, -10.078, 28.019], [-7.07, -7.796, 27.997], [-3.048, -5.527, 28.04], [-1.712, -3.263, 28.013], [-5.721, -1.007, 28.031], [-5.724, -10.068, 27.999], [-9.741, -7.803, 28.003], [-5.722, -5.528, 28.01]]}, "structure_relaxed_in_r2scan": {"lattice_angstrom": [[-8.029, 0.0, 0.0], [-4.015, -11.333, 0.0], [-1.992, -3.992, 49.074]], "species": ["Al", "Al", "Al", "Al", "Al", "Al", "Al", "Al", "Al", "Al", "Al", "Al", "Al", "Al", "Al", "Mo", "Mo", "Mo", "Al", "Mo", "Al", "Mo", "Al", "Al", "Al", "Al", "Al", "Al", "Al", "Al", "As", "Ga", "As", "Ga", "As", "Ga", "Ga", "Ga", "As", "Al", "As", "Al", "As", "Al", "As", "As", "Al", "As", "As", "As", "Ga", "As", "Ga", "Ga", "Ga", "Al", "Al", "Al", "Al", "As", "As", "As", "As", "Ga", "As", "Ga", "As", "Ga", "As", "Ga", "As", "Al", "Al", "Al", "Al", "As", "As", "As", "As", "Ga", "As", "Ga", "As", "Ga", "As", "Ga", "As", "Al", "Al", "Al", "Al", "As", "As", "As", "As", "Ga", "As", "Ga", "As", "Ga", "As", "Ga", "As", "Al", "Al", "Al", "Al", "As", "As", "As", "As", "Ga", "As", "Ga", "As", "Ga", "As", "Ga", "As", "As", "As", "As", "As", "Al", "Al", "Al", "Al", "Ga", "Ga", "As", "Ga", "Ga", "As", "As", "As", "As", "As", "Al", "Al", "As", "Al", "Ga", "Al", "Al", "Al", "Al", "Al", "Al", "Al", "Al", "Al", "Al", "Mo", "Mo", "Al", "Mo", "Mo", "Mo", "Al", "Al", "Al", "Al", "Al", "Al", "Al", "Al", "Al", "Al", "Al", "Al", "Al", "Al", "Al", "Al", "Al", "Al", "Al", "Al", "Al", "Al", "Al", "Al", "Al", "Mo", "Mo", "Mo", "Mo", "Mo", "Al", "Al", "Al", "Al", "Al", "Al", "Al", "Al", "Al", "Al", "Al", "Al", "Al", "Al", "Al", "Al", "Al", "Al", "Al", "Al", "Al", "Al", "Al", "Al", "Al", "Mo", "Mo", "Mo", "Mo", "Mo", "Al", "Al", "Al", "Al", "Al", "Al", "Al", "Al", "Al", "Al", "Al", "Al", "Al", "Al", "Al", "Al", "Al", "Al", "Al", "Al", "Al", "Al", "Al", "Al", "Al", "Mo", "Mo", "Mo", "Mo", "Mo"], "cartesian_positions_angstrom": [[-3.716, -3.08, -18.844], [-5.071, -5.36, -18.808], [-2.409, -5.348, -18.813], [-6.445, -3.061, -18.776], [-7.717, -5.332, -18.776], [-7.725, -9.887, -18.733], [-7.727, -0.789, -18.772], [-10.426, -9.87, -18.722], [-9.076, -3.108, -18.757], [-9.085, -7.672, -18.703], [-5.051, -0.869, -18.701], [-2.412, -0.815, -18.703], [-5.067, -9.896, -18.698], [-3.705, -7.62, -18.712], [-6.444, -7.608, -18.702], [-5.102, -3.787, -16.734], [-9.068, -6.084, -16.674], [-9.042, -10.614, -16.58], [-2.446, -3.805, -16.55], [-0.983, -1.541, -16.571], [-3.719, -6.076, -16.518], [-5.108, -8.318, -16.475], [-6.411, -6.064, -16.462], [-11.734, -10.572, -16.455], [-6.394, -10.629, -16.359], [-6.377, -1.539, -16.381], [-7.76, -8.315, -16.299], [-7.739, -3.811, -16.285], [-3.709, -1.57, -16.244], [-10.426, -8.33, -16.124], [-2.364, -5.258, -14.442], [-1.65, -2.726, -14.364], [-5.985, -4.307, -14.177], [-8.006, -5.95, -14.208], [-10.231, -9.998, -14.131], [-4.686, -6.542, -14.171], [-7.974, -11.035, -14.107], [-0.307, -0.286, -14.081], [-5.82, -9.632, -14.011], [-5.946, -2.835, -12.155], [-3.998, -1.302, -12.141], [-10.055, -8.541, -12.101], [-8.042, -7.141, -12.057], [-1.945, -2.648, -11.94], [-7.913, -1.376, -11.907], [-4.066, -7.206, -11.895], [-6.059, -8.549, -11.852], [-6.02, -4.22, -10.103], [-2.022, -4.235, -10.078], [-10.0, -9.855, -10.019], [-8.037, -5.645, -10.096], [-6.048, -10.011, -9.94], [-4.068, -0.035, -10.029], [-4.03, -5.639, -10.031], [-7.956, 0.059, -9.958], [-6.029, -2.855, -8.046], [-2.006, -2.838, -8.045], [-6.026, -8.49, -8.023], [-10.017, -8.459, -8.018], [-8.016, -7.045, -8.051], [-4.029, -1.447, -8.024], [-4.013, -7.072, -8.027], [-8.021, -1.429, -8.011], [-8.029, -5.667, -6.022], [-10.037, -9.911, -6.022], [-4.015, -5.667, -6.022], [-6.022, -9.911, -6.022], [-4.015, 0.0, -6.022], [-6.022, -4.245, -6.022], [0.0, 0.0, -6.022], [-2.007, -4.245, -6.022], [-10.037, -8.5, -4.015], [-6.022, -8.5, -4.015], [-6.022, -2.833, -4.015], [-2.007, -2.833, -4.015], [-8.029, -7.089, -4.015], [-4.015, -7.089, -4.015], [-4.015, -1.422, -4.015], [-8.029, -1.422, -4.015], [-8.029, -5.667, -2.007], [-10.037, -9.911, -2.007], [-4.015, -5.667, -2.007], [-6.022, -9.911, -2.007], [-4.015, 0.0, -2.007], [-6.022, -4.245, -2.007], [0.0, 0.0, -2.007], [-2.007, -4.245, -2.007], [-10.037, -8.5, 0.0], [-6.022, -8.5, 0.0], [-6.022, -2.833, 0.0], [-2.007, -2.833, 0.0], [-8.029, -7.089, 0.0], [-4.015, -7.089, 0.0], [-4.015, -1.422, 0.0], [-8.029, -1.422, 0.0], [-8.029, -5.667, 2.007], [-10.037, -9.911, 2.007], [-4.015, -5.667, 2.007], [-6.022, -9.911, 2.007], [-4.015, 0.0, 2.007], [-6.022, -4.245, 2.007], [0.0, 0.0, 2.007], [-2.007, -4.245, 2.007], [-10.037, -8.5, 4.015], [-6.022, -8.5, 4.015], [-6.022, -2.833, 4.015], [-2.007, -2.833, 4.015], [-8.029, -7.089, 4.015], [-4.015, -7.089, 4.015], [-4.015, -1.422, 4.015], [-8.029, -1.422, 4.015], [-8.029, -5.667, 6.022], [-10.037, -9.911, 6.022], [-4.015, -5.667, 6.022], [-6.022, -9.911, 6.022], [-4.015, 0.0, 6.022], [-6.022, -4.245, 6.022], [0.0, 0.0, 6.022], [-2.007, -4.245, 6.022], [-4.044, -7.123, 7.99], [-8.052, -1.452, 7.992], [-8.016, -7.069, 8.052], [-4.027, -1.41, 8.052], [-10.013, -8.467, 8.002], [-2.042, -2.817, 8.02], [-6.039, -2.84, 8.046], [-6.048, -8.549, 8.086], [-4.044, -5.574, 9.854], [-7.988, -0.061, 9.968], [-9.975, -9.967, 9.914], [-8.074, -5.691, 10.108], [-3.934, -0.046, 10.118], [-2.006, -4.191, 10.039], [-6.106, -4.204, 10.093], [-5.946, -9.899, 10.169], [-3.805, -6.828, 11.936], [-8.224, -7.329, 12.029], [-10.385, -8.834, 12.044], [-5.933, -8.239, 12.069], [-4.066, -1.53, 12.153], [-3.056, -3.883, 12.228], [-7.212, -0.186, 12.267], [-6.276, -2.925, 12.242], [-8.422, -5.517, 13.916], [-5.7, -10.136, 14.164], [-5.745, -5.529, 14.186], [-5.715, -1.067, 14.282], [-8.354, -10.1, 14.29], [-4.38, -7.858, 14.322], [-1.652, -3.316, 14.417], [-8.437, -1.071, 14.415], [-9.711, -7.776, 14.399], [-3.104, -5.528, 14.382], [-11.008, -10.104, 14.436], [-4.448, -3.312, 14.479], [-7.032, -7.818, 14.518], [-3.043, -1.051, 14.588], [-7.076, -3.334, 14.668], [-7.083, -6.16, 16.528], [-4.418, -6.274, 16.602], [-4.401, -10.799, 16.641], [-9.718, -6.27, 16.599], [-7.042, -10.758, 16.637], [-9.7, -10.813, 16.644], [-3.047, -3.991, 16.681], [-11.062, -8.52, 16.659], [-8.406, -8.517, 16.672], [-7.054, -1.706, 16.717], [-5.708, -8.523, 16.681], [-4.397, -1.742, 16.71], [-1.693, -1.745, 16.744], [-8.44, -4.005, 16.758], [-5.723, -3.998, 16.775], [-8.402, -5.555, 18.903], [-4.378, -3.267, 18.968], [-8.399, -0.992, 18.95], [-8.397, -10.069, 18.918], [-4.384, -7.801, 18.915], [-7.075, -3.267, 19.002], [-3.054, -0.992, 18.979], [-11.078, -10.069, 18.94], [-7.07, -7.79, 18.943], [-3.05, -5.546, 18.937], [-1.718, -3.262, 19.007], [-5.726, -1.0, 18.988], [-5.727, -10.064, 18.967], [-9.743, -7.808, 18.975], [-5.727, -5.542, 18.97], [-9.735, -4.821, 21.216], [-5.722, -2.548, 21.24], [-1.707, -0.279, 21.227], [-9.735, -9.351, 21.207], [-5.723, -7.083, 21.21], [-8.396, -2.54, 21.247], [-4.382, -0.275, 21.236], [-4.378, -9.341, 21.215], [-8.396, -7.077, 21.223], [-4.378, -4.812, 21.226], [-7.063, -4.813, 21.234], [-3.044, -2.543, 21.256], [-7.061, -0.276, 21.242], [-7.062, -9.338, 21.223], [-3.046, -7.078, 21.226], [-8.402, -5.54, 23.495], [-4.385, -3.276, 23.511], [-8.4, -1.01, 23.51], [-8.399, -10.073, 23.491], [-4.384, -7.806, 23.489], [-1.704, -3.275, 23.511], [-5.719, -1.008, 23.51], [-5.719, -10.072, 23.49], [-9.732, -7.806, 23.488], [-5.718, -5.539, 23.494], [-7.058, -3.275, 23.506], [-3.043, -1.008, 23.504], [-11.072, -10.073, 23.49], [-7.058, -7.806, 23.489], [-3.043, -5.54, 23.496], [-3.053, -3.997, 25.77], [-7.072, -1.737, 25.774], [-7.069, -10.801, 25.754], [-11.081, -8.536, 25.746], [-7.067, -6.263, 25.748], [-8.402, -3.999, 25.775], [-4.386, -1.736, 25.786], [-4.386, -10.801, 25.762], [-8.4, -8.538, 25.758], [-4.383, -6.266, 25.761], [-5.73, -3.992, 25.785], [-1.715, -1.723, 25.795], [-9.744, -10.801, 25.774], [-5.728, -8.528, 25.757], [-9.743, -6.263, 25.773], [-8.397, -5.532, 28.063], [-4.384, -3.274, 28.09], [-8.402, -0.998, 28.092], [-8.407, -10.082, 28.062], [-4.38, -7.807, 28.036], [-7.068, -3.275, 28.049], [-3.057, -1.002, 28.059], [-11.08, -10.086, 28.019], [-7.071, -7.807, 27.996], [-3.052, -5.538, 28.037], [-1.712, -3.266, 28.029], [-5.729, -1.014, 28.032], [-5.727, -10.072, 27.991], [-9.74, -7.81, 28.004], [-5.724, -5.535, 28.009]]}}], "run_times": ["structure search with the learned potential PET-MAD (248 atoms): 1,369 s on 16 vCPUs (AMD EPYC).", "r²SCAN relaxation in our DFT code (248 atoms): 231 s on 60 vCPUs (Intel Xeon).", "r²SCAN single point in our DFT code (248 atoms): 369 s on 60 vCPUs (AMD EPYC)."]}